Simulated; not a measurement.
{"formula": "Cu2PS5", "space_group": "P1", "property": "relaxed structure and formation energy", "method": {"name": "r²SCAN+rVV10", "program": "dft"}, "notes": ["The hull is built from a list of measured and predicted phases of these elements, in the same method. Most of those were relaxed by a learned potential and then loosely by DFT, which in a few left the potential's cell as it was.", "In our tests the cohesive energies of 22 transition metals missed by 0.4 eV per atom on average, and a compound carries its elements' errors in proportion.", "A label such as Cu1 counts that element's sites, in the structure's order.", "The formation energy is relative to fcc Cu, black P (measured enthalpies usually start from red P or else from white P, which lies higher) and orthorhombic S₈.", "Our list of phases has no other structure of this formula, so none was compared.", "Its gap is called direct or indirect in the zone of the magnetic cell, which is twice as large as the crystal's primitive cell and folds its bands.", "r²SCAN+rVV10 can choose the wrong magnetic order, or give one to a crystal that really has none."], "caution": "Some of these results are doubtful; see the notes after them.", "values": {"formation_energy_eV_per_atom": -0.196, "energy_above_hull_meV_per_atom": 88, "cohesive_energy_eV_per_atom": 3.59, "band_gap_eV": 0.17, "gap_is_direct": false, "least_direct_gap_eV": 0.31, "density_g_per_cm3": 3.28, "volume_Å3_per_atom": 20.12, "magnetic_order": "antiferromagnetic", "kind_of_order_is_decided_in_this_method": true, "net_moment_μB_per_formula_unit": 0.0, "dimensions_of_bonding": 3, "is_polar": true, "nearest_neighbours_Å": {"P–S": 1.99, "S–S": 2.07, "Cu–S": 2.25}, "neighbours": {"Cu1": "4 S at 2.25 to 2.34 Å [CuS₄, with angles of 99, 101, 105 and 124°]", "Cu2": "6 S (4 at 2.26 to 2.40 and 2 at 3.08 to 3.26 Å) [1 more S at 3.76 Å]", "P": "4 S at 1.99 to 2.19 Å", "S1": "1 P at 1.99 Å and 1 Cu at 2.29 Å (P–S–Cu 85°)", "S2": "1 S at 2.07 Å and 2 Cu at 2.26 and 2.32 Å", "S3": "1 S at 2.07 Å, 1 P at 2.19 Å and 3 Cu (1 at 2.34, 1 at 3.08 and 1 at 3.26 Å)", "S4 and S5": "1 P at 2.03 to 2.06 Å and 2 Cu at 2.25 to 2.40 Å"}, "shortest_distances_of_other_pairs_Å": {"Cu–P": 2.89, "Cu–Cu": 3.56}, "lowest_mixture_of_other_formulas": [{"formula": "Cu3PS4", "space_group": "Pmn2_1", "share_of_atoms": 0.667, "formation_energy_eV_per_atom": -0.376, "structure_is_from": "the Materials Project"}, {"formula": "P2S7", "space_group": "P-1", "share_of_atoms": 0.188, "formation_energy_eV_per_atom": -0.174, "structure_is_from": "the Materials Project"}, {"formula": "S", "share_of_atoms": 0.146}], "energy_above_that_mixture_meV_per_atom": 88}, "structure": {"cell": {"a": 4.888, "b": 5.995, "c": 6.19, "alpha": 97.47, "beta": 105.74, "gamma": 108.43}, "sites": [["Cu", "1a", 0, 0, 0], ["Cu", "1a", 0.1512, 0.6186, 0.3751], ["P", "1a", 0.16, 0.5348, 0.8255], ["S", "1a", 0.2249, 0.3359, 0.575], ["S", "1a", 0.398, 0.9554, 0.2748], ["S", "1a", 0.589, 0.7639, 0.0978], ["S", "1a", 0.9129, 0.3469, 0.0097], ["S", "1a", 0.9875, 0.7664, 0.6772]], "relaxed_in": "r²SCAN+rVV10", "before_relaxation": {"source": "a calculated one from the Alexandria database", "space_group": "P1", "cell": {"a": 5.596, "b": 6.093, "c": 6.234, "alpha": 97.62, "beta": 106.1, "gamma": 104.72}, "sites": [["Cu", "1a", 0, 0, 0], ["Cu", "1a", 0.0462, 0.569, 0.3776], ["P", "1a", 0.0697, 0.4939, 0.8344], ["S", "1a", 0.1232, 0.294, 0.5811], ["S", "1a", 0.2669, 0.8829, 0.2756], ["S", "1a", 0.4327, 0.7018, 0.081], ["S", "1a", 0.8598, 0.3088, 0.019], ["S", "1a", 0.8925, 0.7172, 0.6831]]}}, "notes_on_the_results": {"notes": ["DFT reaches this structure both by itself and after a learned potential has taken the relaxation's first steps. No distortion of lower symmetry was looked for, except any that an order of spins or orbitals brings, so the crystal may be unstable against one.", "The crystal's relaxation moved far from the starting structure.", "Through its 4 S, Cu1 shares an edge with 1 Cu, and corners with 3 Cu (Cu–S–Cu 113 to 160°) and 3 P. Through its 6 S, Cu2 shares edges with 1 Cu and 2 P, and corners with 5 Cu (Cu–S–Cu 101 to 160°) and 1 P. Through its 4 S, P shares edges with 2 Cu, and corners with 4 Cu.", "The crystal's strongest bonds, judged by their lengths, formed layers before its relaxation, and now form a three-dimensional network. A bond that joins them, Cu–S, has shortened from 3.44 to 2.34 Å.", "In r²SCAN+rVV10, a gap as narrow as this crystal's is often half the real one, or less."], "on_the_method": {"known_error": "On compounds with a large volume per atom in our tests, it missed measured formation enthalpies by 0.06 eV per atom and volumes by 1.7% on average. Its competing phases and elements may have used any of our builds. Put on one zero, their energies agreed within 0.13 meV per atom in nine of ten, but about one magnetic run in fifty ended in another state."}}, "run_times": {"relaxation_and_ground_state": ["The learned potential PET-MAD, first guess at the structure, which DFT may not use (8 atoms): 18 s on 4 vCPUs (Intel Xeon).", "r²SCAN+rVV10 single point, 2 runs (8 atoms, spin-polarised): 16 s (48 k-points) and 17 s (60 k-points) on 4 vCPUs (AMD EPYC).", "r²SCAN+rVV10 single point, 24 runs: from 7 s (8 atoms, 210 k-points, light settings) to 34 s (8 atoms, 560 k-points, spin-polarised) on 16 vCPUs, summing to 7.5 min.", "r²SCAN+rVV10 relaxation, 3 runs (8 atoms, spin-polarised): from 10 s (96 k-points, 2 steps) to 36 s (240 k-points, 8 steps) on 16 vCPUs (AMD EPYC), summing to 69 s.", "r²SCAN+rVV10 single point with band energies, 4 runs (16 atoms, 120 k-points, spin-polarised): from 24 s (bands at 45 k-points) to 85 s (bands at 227 k-points) on 16 vCPUs (AMD EPYC), summing to 3.0 min.", "Together these used 3.2 vCPU-hours."]}}